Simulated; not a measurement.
{"formula": "SrTaNbIr2", "space_group": "I-4m2", "property": "plasma frequency and Fermi velocity", "method": {"name": "r²SCAN", "program": "The DFT code and BoltzTraP2 26.3.1", "known_error": "In our tests on 28 metals, its plasma frequencies missed the measured ones by 13% in the median and were mostly too high, most of all in the magnets Fe and FeSn, at 1.7 and 2.6 times the measured."}, "notes": ["BoltzTraP2 interpolated the bands from 444 irreducible k-points. The sums over the Fermi surface are at 300 K, without spin–orbit coupling. The plasma frequency is Drude's, unscreened. All electrons are taken to have one mean free path λ, which isn't calculated. Correlations that make electrons heavier are left out."], "values": {"plasma_frequency_eV": 3.83, "rms_fermi_velocity_1e5_m_per_s": 4.71, "resistivity_times_mean_free_path_1e-16_ohm_m2": 16.7, "lowest_plasma_frequency_eV": 3.02, "highest_plasma_frequency_eV": 4.18, "resistivity_times_mean_free_path_along_best_axis_1e-16_ohm_m2": 14.5, "resistivity_times_mean_free_path_along_worst_axis_1e-16_ohm_m2": 24.1}, "structure": {"cell": {"a": 4.482, "c": 10.599}, "sites": [["Sr", "2a", 0, 0, 0], ["Ta", "2c", 0, 0.5, 0.25], ["Nb", "2d", 0, 0.5, 0.75], ["Ir", "4e", 0, 0, 0.3719]], "relaxed_in": "r²SCAN", "starting_structure": "a calculated one from the Alexandria database"}, "ground_state": {"method": "r²SCAN", "program": "dft", "energy_above_hull_meV_per_atom": 0, "magnetic_order": "none"}, "notes_on_the_results": {"notes": ["The plasma frequency is 4.18 eV in the ab plane and 3.02 along c, with a root mean square of 3.83. On their own k-mesh, these sums have 0.54 states per eV and atom at the Fermi level.", "The resistivity times λ is 14.5 × 10⁻¹⁶ Ω m² in the ab plane and 24.1 along c, with a harmonic mean of 16.7."]}, "run_times": {"this_property": ["r²SCAN single point with band energies, 4 runs (5 atoms, 400 k-points): from 15 s (bands at 89 k-points) to 33 s (bands at 320 k-points) on 4 vCPUs (AMD EPYC), summing to 1.8 min.", "r²SCAN single point with band energies (5 atoms, 400 k-points, bands at 444 k-points): 11 s on 16 vCPUs (AMD EPYC).", "BoltzTraP2, band interpolation and Boltzmann transport, 3 runs (5 atoms, 4 bands): from 4 s (89 irreducible k-points) to 6 s (444 irreducible k-points) on 4 vCPUs (AMD EPYC), summing to 14 s.", "Together these used 11 vCPU-minutes."]}}